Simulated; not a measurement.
{"formula": "Ta3V3B4", "space_group": "Amm2", "property": "electric field gradients and quadrupole couplings", "method": {"name": "r²SCAN", "program": "dft", "known_error": "In our tests on 74 crystals, 83 quadrupole couplings of various elements lay typically 10% from the measured ones, and within 25% four times in five, though small ones can be far off."}, "notes": ["The gradients are for atoms at rest. Vzz is the tensor's principal value of largest size. A coupling is the size of eQVzz/h, for the isotope's tabulated quadrupole moment Q (Stone, IAEA, INDC(NDS)-0833, 2021). A site's number counts its element's sites in the structure's order.", "Spin–orbit coupling is left out, which can move the gradients at and beside Ta. In our tests it moved some heavy elements' by next to nothing, and Bi's in Bi₂Se₃ by over half."], "structure": {"cell": {"a": 3.191, "b": 8.39, "c": 8.375}, "sites": [["Ta", "2a", 0, 0, 0], ["Ta", "4d", 0, 0.1809, 0.3229], ["V", "2a", 0, 0, 0.6423], ["V", "4e", 0.5, 0.2459, 0.573], ["B", "2b", 0.5, 0, 0.2119], ["B", "2b", 0.5, 0, 0.4374], ["B", "4e", 0.5, 0.1074, 0.8159]], "relaxed_in": "r²SCAN", "starting_structure": "a calculated one from the Alexandria database"}, "values": {"sites": {"Ta1": {"Vzz_1e21_V_per_m2": 3.32, "asymmetry": 0.62, "isotope": "181Ta", "quadrupole_coupling_size_MHz": 254, "highest_NQR_line_MHz": 52.3}, "Ta2": {"Vzz_1e21_V_per_m2": -4.85, "asymmetry": 0.43, "isotope": "181Ta", "quadrupole_coupling_size_MHz": 371, "highest_NQR_line_MHz": 78.1}, "V1": {"Vzz_1e21_V_per_m2": -2.69, "asymmetry": 0.66, "isotope": "51V", "quadrupole_coupling_size_MHz": 3.38, "highest_NQR_line_MHz": 0.69}, "V2": {"Vzz_1e21_V_per_m2": -0.98, "asymmetry": 0.24, "isotope": "51V", "quadrupole_coupling_size_MHz": 1.23, "highest_NQR_line_MHz": 0.261}, "B1": {"Vzz_1e21_V_per_m2": 0.2, "asymmetry": 0.2, "Vzz_axis": "along c (towards a neighbouring B)", "isotope": "11B", "quadrupole_coupling_size_MHz": 0.193, "highest_NQR_line_MHz": 0.097}, "B2": {"Vzz_1e21_V_per_m2": -0.33, "asymmetry": 0.72, "Vzz_axis": "along b", "isotope": "11B", "quadrupole_coupling_size_MHz": 0.326, "highest_NQR_line_MHz": 0.177}, "B3": {"Vzz_1e21_V_per_m2": -0.24, "asymmetry": 0.27, "Vzz_axis": "at 39° to its shortest bond (to B)", "isotope": "11B", "quadrupole_coupling_size_MHz": 0.233, "highest_NQR_line_MHz": 0.118}}}, "ground_state": {"method": "r²SCAN", "program": "dft", "energy_above_hull_meV_per_atom": 26, "magnetic_order": "none"}, "notes_on_the_results": {"notes": ["By Löwdin's projections, B1's p orbital along the axis of Vzz holds 0.88 electrons, and the two across it 0.95 each on average; B2's p orbital along the axis of Vzz holds 0.98 electrons, and the two across it 0.90 each on average; B3's p orbital along the axis of Vzz holds 0.94 electrons, and the two across it 0.93 each on average. These counts move charge from anions to cations, so they compare only between sites with like neighbours, and to about 0.03 electron. In our tests an imbalance of under 0.2 electron followed the gradient poorly.", "At Ta1, Ta2, V1 and V2, a coarser mesh of k-points may change the gradient by up to a quarter, or by 0.04 × 10²¹ V/m² where it is small."]}, "run_times": {"this_property": ["r²SCAN single point with electric field gradients, 2 runs (10 atoms): 15 s (1,620 k-points) and 34 s (3,528 k-points) on 16 vCPUs (AMD EPYC).", "r²SCAN single point (10 atoms, 800 k-points): 46 s on 4 vCPUs (AMD EPYC).", "Together these used 16 vCPU-minutes."]}}